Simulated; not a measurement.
{"formula": "Ge5As2Te8", "space_group": "P-3m1", "property": "vacancy", "of": {"defect": "Te vacancy", "site": ["Te", "2d", "1/3", "2/3", 0.3201], "charge": 0}, "method": {"name": "r²SCAN+rVV10 supercell, relaxed in a fixed cell", "program": "dft", "known_error": "In 25 pure metals the vacancy's energy was 0.3 eV from the measured one on average and up to 1.1 eV off; no alloy or metallic compound was checked, and of magnetic compounds only two oxides, whose O vacancies were 0.3 and 0.9 eV too high."}, "notes": ["It is in a supercell of 105 atoms that repeats every 11.0 Å.", "An element's sites are numbered in the order in which the structure lists them.", "The values leave out spin–orbit coupling."], "caution": "Some of these results are doubtful; see the notes after them.", "structure": {"cell": {"a": 4.149, "c": 27.005}, "sites": [["Ge", "1a", 0, 0, 0], ["Ge", "2d", "1/3", "2/3", 0.1286], ["Ge", "2d", "1/3", "2/3", 0.7424], ["As", "2c", 0, 0, 0.3884], ["Te", "2c", 0, 0, 0.1922], ["Te", "2d", "1/3", "2/3", 0.3201], ["Te", "2d", "1/3", "2/3", 0.5552], ["Te", "2d", "1/3", "2/3", 0.9359]], "relaxed_in": "r²SCAN+rVV10", "starting_structure": "a calculated one from the Materials Project"}, "values": {"formation_energy_with_its_atom_put_in_its_element_eV": 1.44, "the_same_with_no_atom_moved_eV": 2.41, "element_as": "trigonal Te (space group P3_121)", "change_of_net_moment_muB": 0.0}, "ground_state": {"method": "r²SCAN+rVV10", "program": "dft", "energy_above_hull_meV_per_atom": 37, "magnetic_order": "none"}, "notes_on_the_results": {"notes": ["Another defect let the crystal relax to a form that is 7 meV per atom lower, so the crystal is unstable at 0 K, and these numbers are for the undistorted form.", "Of the sites that DFT relaxed, the cheapest is Te2.", "Relaxing moves the nearest atoms: 3 Ge by 0.04 Å outwards on average; 3 As by 0.15 Å outwards on average.", "The final run's finer k-points raised the vacancy's energy by 0.09 eV, which is included. The vacancy is set against the supercell relaxed without it, which lies 0.03 eV above the undistorted crystal. A learned potential (PET-OMat) gave DFT its first guesses. It finds the crystal itself ready to distort, which may be its own error, so it didn't look for other minima, and one may be lower. Also relaxed: Te3, 0.05 eV higher (its largest move is As's 0.25 Å); Te1, 0.27 eV higher (its largest move is As's 0.26 Å); Te2 from the undistorted crystal, 0.34 eV higher (its largest move is As's 0.54 Å); Te4, 0.46 eV higher. Part of that comparison is only on the relaxation's coarser k-points.", "The crystal lies above a mixture that has elemental Te, so Te's chemical potential in it may be above the element's, which would raise the energy by as much.", "The remaining notes are on the crystal's structure and ground state.", "Learned potentials relaxed some other structures of this formula and put them higher, and DFT didn't calculate them, so one may still be lower.", "The ground state's bands, in r²SCAN+rVV10, touch or overlap only slightly, and that functional can close a real gap."]}, "run_times": {"this_property": ["The learned potential PET-OMat, relaxations of a supercell with a vacancy (104 atoms, 4 defect positions): 47 s on 16 vCPUs (Intel Xeon).", "r²SCAN+rVV10 relaxation in a fixed cell, 6 runs (9 k-points): from 2.6 min (104 atoms, 8 steps) to 4.4 min (104 atoms, 10 steps) on 16 vCPUs (AMD EPYC), summing to 23 min.", "r²SCAN+rVV10 single point, 19 runs: from 17 s (15 atoms, 63 k-points) to 4.0 min (104 atoms, 9 k-points, spin-polarised) on 16 vCPUs (AMD EPYC), summing to 45 min.", "Together these used 18 vCPU-hours.", "Its runs, timed or not, include those on the perfect crystal, but not any shared ones behind its element's energy."]}}